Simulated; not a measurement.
{"formula": "Ca4RhSn", "space_group": "C2/c", "property": "plasma frequency and Fermi velocity", "method": {"name": "r²SCAN", "program": "The DFT code and BoltzTraP2 26.3.1", "known_error": "In our tests on 28 metals, its plasma frequencies missed the measured ones by 13% in the median and were mostly too high, most of all in the magnets Fe and FeSn, at 1.7 and 2.6 times the measured."}, "notes": ["BoltzTraP2 interpolated the bands from 648 irreducible k-points. The sums over the Fermi surface are at 300 K, without spin–orbit coupling. The plasma frequency is Drude's, unscreened. All electrons are taken to have one mean free path λ, which isn't calculated. Correlations that make electrons heavier are left out.", "These are the figures of the magnetic order that is given, and can change much with that order."], "caution": "The crystal's structure or ground state is in some doubt; see the notes after the results.", "values": {"plasma_frequency_eV": 1.55, "rms_fermi_velocity_1e5_m_per_s": 2.68, "resistivity_times_mean_free_path_1e-16_ohm_m2": 60.8, "lowest_plasma_frequency_eV": 1.25, "highest_plasma_frequency_eV": 1.9, "resistivity_times_mean_free_path_along_best_axis_1e-16_ohm_m2": 47.3, "resistivity_times_mean_free_path_along_worst_axis_1e-16_ohm_m2": 76.4}, "structure": {"cell": {"a": 9.239, "b": 13.961, "c": 6.262, "beta": 116.82}, "sites": [["Ca", "8f", 0.1151, 0.1684, 0.0728], ["Ca", "8f", 0.2146, 0.4373, 0.3147], ["Rh", "4e", 0, 0.0025, 0.25], ["Sn", "4e", 0, 0.6357, 0.25]], "relaxed_in": "r²SCAN", "starting_structure": "a calculated one from the Alexandria database"}, "ground_state": {"method": "r²SCAN", "program": "dft", "energy_above_hull_meV_per_atom": 36, "magnetic_order": "antiferromagnetic"}, "notes_on_the_results": {"notes": ["The plasma frequency is 1.90 eV along c, 1.43 normal to the bc plane and 1.25 along b, with a root mean square of 1.55. On their own k-mesh, these sums have 0.39 states per eV and atom at the Fermi level.", "The resistivity times λ is 47.3 × 10⁻¹⁶ Ω m² at 3° from c, 66.1 at 3° from the normal to the bc plane and 76.4 along b, with a harmonic mean of 60.8.", "The remaining notes are on the crystal's structure and ground state.", "Each spin is spread over several atoms or lies between them. The spin density's absolute value adds up to 0.68 μB per formula unit, and the moments within atomic spheres, without their signs, to 0.09. The state that counts as parallel spins has a net moment of 0.30 μB per formula unit, though part of that state's own spin density is opposed, so that its absolute value adds up to 0.43. DFT often gives a metal weak moments that the real one lacks, so this one's may not be real.", "A further run with spin–orbit coupling ended with markedly other moments than the ground state's, which may or may not be the coupling's doing."]}, "run_times": {"this_property": ["r²SCAN single point with band energies, 8 runs (24 atoms, 120 k-points, spin-polarised): from 93 s (bands at 42 k-points) to 13 min (bands at 246 k-points) on 16 vCPUs (Intel Xeon), summing to 52 min.", "BoltzTraP2, band interpolation and Boltzmann transport, 4 runs (24 atoms, 20 bands): from 2 s (100 irreducible k-points) to 7 s (246 irreducible k-points) on 4 vCPUs, summing to 16 s.", "Together these used 14 vCPU-hours."]}}